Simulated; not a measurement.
{"formula": "InGaSe2", "space_group": "I4/mcm", "property": "effective masses", "method": {"name": "HSE06 with spin–orbit coupling and without phonons, as the bare bands' conductivity masses, averaged over each edge's carriers at 300 K", "program": "dft"}, "notes": ["Coordinates of k are in the reciprocal axes of the conventional cell.", "The remaining notes are on the crystal's structure and ground state.", "A real form can lie above another if it is made at high pressure or temperature. DFT can also misrank two forms, as r²SCAN puts rutile above anatase, and hcp Co above bcc."], "caution": "Some of these results are doubtful; see the notes after them.", "structure": {"cell": {"a": 8.016, "c": 6.297}, "sites": [["In", "4a", 0, 0, 0.25], ["Ga", "4b", 0, 0.5, 0.25], ["Se", "8h", 0.1632, 0.6632, 0]], "relaxed_in": "r²SCAN+rVV10", "starting_structure": "a calculated one from the Materials Project"}, "values": {"electron_mass_mₑ": 0.32, "electron_mass_in_the_lightest_direction_mₑ": 0.22, "electron_mass_in_the_heaviest_direction_mₑ": 0.43, "electron_density_of_states_mass_mₑ": 0.34, "effective_density_of_conduction_states_at_300_K_per_cm3": 5e+18, "hole_mass_mₑ": 0.37, "hole_mass_in_the_lightest_direction_mₑ": 0.26, "hole_mass_in_the_heaviest_direction_mₑ": 2.3, "hole_density_of_states_mass_mₑ": 0.82, "effective_density_of_valence_states_at_300_K_per_cm3": 1.9e+19}, "ground_state": {"method": "r²SCAN+rVV10", "program": "dft", "energy_above_hull_meV_per_atom": 86, "magnetic_order": "none"}, "notes_on_the_results": {"notes": ["Electrons at 300 K, from the DFT code's levels in HSE06, with spin–orbit coupling. The sums are on a k-mesh of 19,440 points, which is filled where there are carriers. HSE06's levels were found at 71 distinct points, and give a gap of 0.09 eV. The electrons lie in one valley at the zone-boundary point k = (1, 0, 0).", "Over all their valleys, the conductivity mass is 0.43 mₑ in the ab plane and 0.22 along c, with a harmonic mean of 0.32. The density-of-states mass is 0.34 mₑ, and so the complexity factor is 1.1, which is that mass over the conductivity mass's harmonic mean in all three directions, both unrounded, to the power 3/2. Among the calculated states within 0.1 eV of the edge, the next band lies at least 2.57 eV higher at the same wavevector.", "By our limits, HSE06 was made self-consistent on a thinned k-mesh here. In our tests such a mesh left light masses up to 7% off where the direct gap was under 0.8 eV.", "The least direct gap is only 0.15 eV. Light masses often go nearly as that gap, and then share HSE06's error in it. Their mean at 300 K can be well above the mass at the edge itself.", "Holes at 300 K, from the DFT code's levels in HSE06, with spin–orbit coupling. The sums are on a k-mesh of 18,816 points, which is filled where there are carriers. HSE06's levels were found at 163 distinct points, and give a gap of 0.09 eV. The holes lie in two valleys near k = (0, 0, 0.66).", "Over all their valleys, the conductivity mass is 0.26 mₑ in the ab plane and 2.28 along c, with a harmonic mean of 0.37. The density-of-states mass is 0.82 mₑ, and so the complexity factor is 3.4, which is that mass over the conductivity mass's harmonic mean in all three directions, both unrounded, to the power 3/2. Among the calculated states within 0.1 eV of the edge, the next band lies at least 1.50 eV lower at the same wavevector.", "The remaining notes are on the crystal's structure and ground state.", "Another structure of this formula, one from the Materials Project in space group I4/mcm too but with its atoms arranged differently, lies 47 meV per atom below the crystal.", "The ground state's bands, in r²SCAN+rVV10, touch or overlap only slightly, and that functional can close a real gap."], "on_the_method": {"known_error": "We have no test on so narrow a gap, and in our tests on 15 crystals without moments and with gaps over 1 eV, HSE06's electron masses were typically 10% from the measured ones, while holes' are less sure."}}, "run_times": {"this_property": ["HSE06 single point with band energies, 3 runs (8 atoms, 5×5×5 k-mesh): from 72 s (bands at 3 k-points) to 3.3 min (bands at 13 k-points) on 16 vCPUs, summing to 6.9 min.", "r²SCAN single point with band energies, 2 runs (8 atoms, 45 k-points): 8 s (bands at 55 k-points) and 8 s (bands at 54 k-points) on 4 vCPUs (AMD EPYC).", "HSE06+SOC single point with band energies, 33 runs (8 atoms, 45 k-points): from 93 s (bands at 1 k-point) to 17 min (bands at 10 k-points) on 16 vCPUs, summing to 3.8 h.", "Together these used 63 vCPU-hours."]}}